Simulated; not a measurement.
{"formula": "Ti2NiRhSb2", "space_group": "R3m", "property": "orbital make-up of the electronic states", "method": {"name": "r²SCAN, with Löwdin's projections of the states", "program": "our DFT code", "known_error": "In our tests on 61 crystals, our DFT code and VASP agreed within 0.05 eV on a centre and 1 point on a share nine times in ten, but another choice of orbitals often changes a share by 10 to 60% of itself, and typically moves a centre by 0.1 eV, or by 0.3 for an early metal's d and 0.7 for a metal's p."}, "notes": ["Our DFT code projects the states on free atoms' orbitals, made orthogonal by Löwdin's method, and our own script averages over energy, so counts and shares are approximate.", "A shell's centre is the mean energy of the middle 80% of its filled states, over all its element's atoms, and its marks are the means around their 10% and 90% points. Its count includes its share of the bonds, so a formally empty shell has one too.", "Energies are from the Fermi level, and states are counted down to −12 eV, or −17 for Ti 3d, Sb 5s and Sb 5p. A shell may have gaps between its marks, so its centre is a mean and needn't be a level. Weight in a distant band can pull a mark far out, and the centre too.", "Densities of states are of both spins, and are converged to about 5%, except beside narrow peaks and in dips. Those at the Fermi level are averaged over about 0.1 eV, so beside a steep edge they take in its tail.", "The rest of the states lies in shells that aren't named, such as most elements' outer s, or in no orbital, as between the atoms. Most metals' empty p shells aren't projected on, so their neighbours' counts and shares take in part of that weight.", "These states are calculated without spin–orbit coupling, which would split Sb 5p.", "The remaining notes are on the crystal's structure and ground state.", "r²SCAN can give a metal moments that are too large, or that the real one lacks, and can choose the wrong order."], "caution": "The crystal's structure or ground state is in some doubt; see the notes after the results.", "structure": {"cell": {"a": 4.242, "c": 20.98}, "sites": [["Ti", "3a", 0, 0, 0], ["Ti", "3a", 0, 0, 0.4972], ["Ni", "3a", 0, 0, 0.1211], ["Rh", "3a", 0, 0, 0.6253], ["Sb", "3a", 0, 0, 0.244], ["Sb", "3a", 0, 0, 0.7511]], "relaxed_in": "r²SCAN", "starting_structure": "a calculated one, made by putting other elements into a structure from the Materials Project or the Crystallography Open Database and relaxing it with the learned potential PET-OMat"}, "values": {"filled_shells": {"Ti 3d": {"electrons_per_atom": 2.9, "centre_eV": -2.68, "lower_mark_eV": -5.7, "upper_mark_eV": -0.7}, "Ni 3d": {"electrons_per_atom": 8.9, "centre_eV": -3.25, "lower_mark_eV": -4.6, "upper_mark_eV": -2.2}, "Rh 4d": {"electrons_per_atom": 8.4, "centre_eV": -3.87, "lower_mark_eV": -5.5, "upper_mark_eV": -2.3}, "Sb 5s": {"electrons_per_atom": 1.5, "centre_eV": -11.1, "lower_mark_eV": -11.9, "upper_mark_eV": -7.7}, "Sb 5p": {"electrons_per_atom": 3.8, "centre_eV": -4.52, "lower_mark_eV": -6.4, "upper_mark_eV": -1.9}}, "states_at_the_fermi_level_per_eV_per_atom": 0.61, "mean_states_per_eV_per_atom_in_ranges_from_the_fermi_level": {"−1.5 to 0 eV": 0.2, "−0.3 to 0 eV": 0.46, "0 to 0.3 eV": 1.28, "0 to 1.5 eV": 1.49}, "shares_at_the_fermi_level_percent": {"Ti 3d": 72, "Ni 3d": 12, "Sb 5p": 7, "Rh 4d": 5, "Sb 5s": 1, "the rest": 4}, "states_at_the_fermi_level_per_eV_per_atom_of_its_element": {"Ti 3d": 1.31, "Ni 3d": 0.44, "Rh 4d": 0.19, "Sb 5s": 0.01, "Sb 5p": 0.12}}, "ground_state": {"method": "r²SCAN", "program": "our DFT code", "energy_above_hull_meV_per_atom": 51, "magnetic_order": "antiferromagnetic", "kind_of_order_is_decided_in_this_method": false}, "notes_on_the_results": {"notes": ["Within 1.5 eV of the Fermi level the density of states, per eV and atom and averaged over about 0.1 eV, is highest (2.01) at +0.60 eV. Unaveraged, it is under 0.002, as in a gap or a very light band, from about −1.00 to −0.40 eV.", "The remaining notes are on the crystal's structure and ground state.", "The magnetic order is undecided, since the lowest states are too close to rank with confidence."]}, "run_times": {"this_property": ["Our DFT code, r²SCAN single point with density of states (12 atoms, 10×10×10 k-mesh, 18×18×18 k-mesh for the density of states, spin-polarised): 2.6 min on 16 vCPUs (AMD EPYC)."]}}